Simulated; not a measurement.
{"formula": "Sr4Mg6F19", "space_group": "I23", "property": "lattice thermal conductivity", "of": {"temperature_K": 600}, "method": {"name": "the phonons' Boltzmann equation with three-phonon, four-phonon and isotope scattering but none by electrons, and wave-like tunnelling between branches, on forces from r²SCAN", "program": "The DFT code, phono3py 4.13 and FourPhonon 1.3, with our own scripts for the force constants", "known_error": "In our tests near 300 K, some in PBEsol, crystals that were too anharmonic for this method or had imaginary modes came out at 0.3 to 4 times the measured value."}, "notes": ["The crystal is taken as perfectly ordered, and any mixing of its elements on one kind of site, as in a solid solution, would usually lower the conductivity, and greatly if their masses differ widely.", "In r²SCAN the crystal has no gap, or one of under 0.1 eV. Heat that electrons carry, which is most of a good metal's, is left out, and so is their scattering of phonons. In our test, InAs, InSb and black phosphorus, whose calculated gaps are under 0.1 eV, came within 13% of their measured conductivities. Cu, TiC and θ-TaN came within 15% of the lattice's part in published calculations that have that scattering, but W was 4 times as high. Al was about 2 to 3.5 times as high as published even without it. TiN, HfN, TaC and NbC, which were checked for their high values, were 4 to 9 times as high as published lattice parts.", "An element's sites are numbered in the order in which the structure lists them.", "The supercells' electrons are smeared by 0.2 eV, which weakens any anomaly that comes from the Fermi surface.", "Wavevectors q are in the reciprocal axes of the conventional cell."], "caution": "Some of these results are doubtful; see the notes after them.", "structure": {"cell": {"a": 9.152}, "sites": [["Sr", "8c", 0.1637, 0.1637, 0.1637], ["Mg", "12e", 0.1627, 0.5, 0], ["F", "2a", 0, 0, 0], ["F", "12d", 0.3523, 0, 0], ["F", "24f", 0.0338, 0.2888, 0.6719]], "relaxed_in": "r²SCAN", "starting_structure": "a calculated one from the Alexandria database"}, "values": {"conductivity_W_per_m_K": null}, "ground_state": {"method": "r²SCAN", "program": "dft", "energy_above_hull_meV_per_atom": 93, "magnetic_order": "none"}, "notes_on_the_results": {"notes": ["The conductivity isn't settled, since in displacements as large as thermal motion's at 600 K the cubic forces are 30.7% of the harmonic ones, and we trust force constants of the lattice at rest only up to 30%. The fitted force constants give no imaginary phonon.", "Its phonons' widths are on average 17.4% of their frequencies, counting none as over 100%, where we trust this perturbation theory only up to 8%. Without four-phonon scattering, whose calculated rates are unsure once they are so high, the mean width would be 8.7%. The mesh of phonons is too coarse for it. The solution itself came to 0.87 W/(m K), as a mean over directions. That and the figures below may be far off, and count as no values. In our tests, crystals that were too anharmonic mostly came out at 0.4 to 0.9 times their measured conductivities, but CuI at 4 times. The force constants were fitted to the forces in 50 randomly displaced supercells, without the long-range forces of Born charges, which need a gap.", "The heat capacity is 3.01 MJ/(m³ K). In displacements as large as classical thermal motion's, the cubic forces are 31% of the harmonic ones. The strongest bonds set that figure, which says little of a loosely held atom. Over all the modes, most of which carry little heat, the phonons' widths are on average 17.4% of their frequencies, and would be 8.7% without four-phonon scattering. Four-phonon collisions make 19% of the scattering of those that carry the heat.", "Half of the heat is carried by phonons below 49 cm⁻¹, and nine tenths below 368, in a spectrum that reaches 514. Half is carried by free paths of over 1.6 nm, in modes that hold 0.86% of the heat capacity. Half is carried by phonons that are faster than 2.3 km/s, and half by those that live longer than 0.65 ps. These medians follow whichever modes still carry the heat, so more scattering can raise them.", "By frequency, in steps of 50 cm⁻¹ from zero, the shares of the heat are 51, 14, 3, 4, 3, 5, 6, 7 and 4%, with 2% above 450. By branch, counted from the lowest at each wavevector, the first 6 carry 17, 41, 3, 1, 0 and 1%, and the other 81 together 37%.", "These are the 8 modes with the largest shares of the heat on this mesh of 125 wavevectors, each with its number of equivalent wavevectors, its frequency, speed and lifetime, and their joint share: branch 2 at q = (1/5, 1/5, 0), ×12, 33 cm⁻¹, 2.9 km/s, 4.1 ps, 29.2%; branch 1 at q = (2/5, 1/5, 1/5), ×24, 49 cm⁻¹, 2.4 km/s, 0.83 ps, 6.0%; branch 1 at q = (1/5, 1/5, 0), ×12, 27 cm⁻¹, 2.4 km/s, 0.97 ps, 5.0%; branch 2 at q = (2/5, 1/5, 1/5), ×24, 50 cm⁻¹, 2.4 km/s, 0.67 ps, 4.8%; branch 2 at q = (2/5, 0, 0), ×6, 38 cm⁻¹, 2.5 km/s, 1.2 ps, 2.7%; branch 1 at q = (2/5, 0, 0), ×6, 38 cm⁻¹, 2.4 km/s, 1.1 ps, 2.2%; branch 3 at q = (2/5, 0, 0), ×6, 67 cm⁻¹, 3.2 km/s, 0.57 ps, 2.1%; branch 2 at q = (2/5, 2/5, 0), ×12, 57 cm⁻¹, 1.8 km/s, 0.88 ps, 1.7%. The modes nearest Γ also stand for the longer waves that the mesh misses, so their shares, and those of the lowest frequencies, depend on the mesh. The four-phonon rates are sampled at random, so the lifetime and share of a mode that is scattered mostly that way can be far off.", "It would be 7% higher without four-phonon scattering, 4% higher with one isotope of each element, and the same by relaxation times, which treat every collision as resisting the flow. Tunnelling between modes gives 75% of it, or 0.66 W/(m K), which is left out of the shares of the heat above. Our own correction for the longest sound waves, which phono3py's mesh samples poorly, gives 4% of the conductivity. In grains of 100 nm, whose walls scatter every phonon, it is 0.86 W/(m K), or 99% as much. That includes 0.66 W/(m K) of tunnelling, which was calculated again with the walls' scattering added to the modes' widths. Of the heat in those grains, tunnelling aside, half is carried below 56 cm⁻¹ and nine tenths below 380, and the lowest three branches carry 59%. Tunnelling isn't calculated again for the mean values without four-phonon scattering and with one isotope of each element, but is held at 0.66 W/(m K).", "By the fitted force constants, the lowest optical mode at Γ is 76 cm⁻¹, with 81% of its kinetic energy on Sr and 13% on F; and the lowest mode of the waves that double the cell, at N, is 56 cm⁻¹, moving the atoms mostly across the wavevector, with 51% of its kinetic energy on F (35% on F3 and 15% on F2), 32% on Sr and 18% on Mg. A mode can be low because its atoms are heavy, so these shares needn't show which atom is held most loosely.", "At 600 K its phonons are strongly damped. Heat then also shifts their frequencies, which is left out, and can change the value by a third or more.", "A separate calculation of its harmonic spectrum, by frozen waves, found no imaginary mode at its own wavevectors.", "The remaining notes are on the crystal's structure and ground state.", "The ground state's Fermi level lies about 1.1 eV above a gap of about 7.7 eV, with 1 electron between them for every 29 atoms.", "In our runs, under 1% of the halogen-rich crystals that began from a measured structure were metals without moments. So the real crystal may distort, split its valences or take moments, and have a gap, though HSE06 seldom opened one in such a metal's own structure."]}, "run_times": {"this_property": ["Drawing of randomly displaced supercells: 4 s on 4 vCPUs (AMD EPYC).", "r²SCAN single point, 54 runs: from 24 s (87 atoms, 18 k-points) to 7.9 min (145 atoms, 36 k-points) on 16 vCPUs, summing to 80 min.", "phono3py and FourPhonon, phonon Boltzmann transport with three-phonon scattering and randomly sampled four-phonon processes, after a fit of force constants to given forces (29 atoms, 125 three-phonon q-points): 2.5 min on 16 vCPUs (AMD EPYC).", "Together these used 22 vCPU-hours."]}}